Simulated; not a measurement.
{"subject": "Diffusion of one Ga adatom on bare α-Al₂O₃(0001)", "series": ["Adatoms on bare α-Al₂O₃(0001), in which the adatom changes", "Ga adatoms on bare faces of compounds and semiconductors, in which the substrate changes"], "substrate": "The cell has Al₅₆O₈₄ and one adatom, in 12.58 × 12.58 Å at 120°, and is 22.3 Å high. The slab was cut from the bulk crystal, with 4 Al–O₃–Al layers, of which the lowest is held. Its back is bare. Its lattice constants are r²SCAN+rVV10's. The clean slab was relaxed in each semilocal method, also from one random shake, which found nothing lower by over 0.02 eV.", "method": {"r²SCAN+rVV10": "Plane-wave PAW in the DFT code, with a cutoff of 570 eV (the middle of a smooth one), 2 × 2 k-points centred on Γ, Gaussian smearing of 0.01 eV extrapolated to zero, and a dipole correction. Spin is collinear, with a free moment. Each site and saddle is converged to 0.03 eV/Å on DFT's own forces, and each saddle's DFT curvature along its path is negative or nearly zero, unless a doubt says otherwise. Forces had an SCF tolerance of 1e-6 eV an atom, which is looser than the default. Each energy had the default, and the program's search for lower electronic states.", "rev-vdW-DF2": "Converged in the same way in the same cell, with a cutoff of 510 eV. r²SCAN+rVV10's points didn't give its barriers, so it had a search of its own, from those paths.", "PBEsol": "Converged in the same way in the same cell, with a cutoff of 510 eV. r²SCAN+rVV10's points didn't give its barriers, so it had a search of its own, from those paths.", "HSE06+D3(BJ)": "Single points on r²SCAN+rVV10's structures, at 510 eV, with the search for lower electronic states. D3 has its published weights, under which its coefficients can jump along a path, so the barriers are HSE06's without it. Only each route's highest saddle was repeated.", "search": "The learned potential PET-MAD-S v1.6.0, corrected to this case's 106 r²SCAN+rVV10 points, proposed the structures. From 11 unlike places it found 3 sites and traced 3 paths between sites. Exchange with the surface's atoms isn't covered. Every energy here is DFT's, but which sites a saddle joins, and the stability of each point in other directions, rest on that corrected potential. Routes that stop at a minimum beneath the surface weren't sought.", "left_out": "The energies have no zero-point or thermal part, and no spin–orbit coupling. The cell is neutral, and the surface has no defects but those named."}, "known_errors": ["Against 87 measured barriers on flat faces, mostly of metals, r²SCAN+rVV10's median error is 26% (0.08 eV), more often too high than too low, which misses our mark of 20%. Between cases that share an adatom or a substrate and differ by over 0.1 eV, it has the right order in 169 of 186 pairs, with a mean error of 47% of the mean difference. The measurements have errors too, and those of different laboratories sometimes differ severalfold. Only 9 of them aren't on metals (Ge(001), Si(001), TiO2(110), graphene), and there the median error is 31% (0.09 eV), or 26% in PBEsol.", "Against 26 measured adsorption energies of metal atoms, nearly all on metals, r²SCAN+rVV10's median error is 26% (0.53 eV; always guessing the measured median gives 15%), and it binds too strongly in 21. That misses our mark of 10%.", "A harder search from other starts, begun on another potential, was made for 19 random cases of this sort (4 slower ones, on the less symmetric faces above all, had not ended, and may do worse). It changed 1 of 18 barriers by over 0.03 eV (+0.12 eV), and 3 more had a value in only one of the searches. Rearranged structures are only met by chance, and it met one over 0.1 eV below the usual search's lowest in 4 of those cases. In one its lowest site was 0.1 eV (3%) lower.", "Thicker or wider slabs of this sort weren't tried with an adatom."], "meanings": "An adsorption energy is from the clean slab and the free atom, and is negative where the atom binds. A barrier for hopping is the highest saddle on the lowest route that was found from the adatom's lowest site to a copy of it, less that site's energy. A structure counts as rearranged, and not as a site, if an atom of the slab has left its place, or if the adatom lies over 2 Å below where it would touch the slab from above (by covalent radii).", "doubts": ["Some of these results are doubtful; see the notes after them."], "energies_eV": {"barrier for hopping, in the easiest direction": {"r²SCAN+rVV10": 0.251, "PBEsol": 0.27, "HSE06": 0.206}, "adsorption energy": {"r²SCAN+rVV10": -1.819, "rev-vdW-DF2": -1.668, "PBEsol": -1.763, "HSE06+D3(BJ)": -1.706}}, "not_found": ["rev-vdW-DF2 has no barrier for hopping in the easiest direction, as its search ended with no route whose site and highest saddle it had both matched to converged ones."], "agreement_between_methods": ["The barrier for hopping spans 0.064 eV among these 3 methods, or 26% of their mean size.", "The adsorption energy spans 0.151 eV among these 4 methods, or 9% of their mean size.", "They agree on the sign of each energy that more than one of them gives."], "rates_per_second": {"about": "At 25, 100, 250 and 400 °C, for crossing one copy of that saddle from the site that its barrier counts from, by transition-state theory with no tunnelling or recrossing. Every method takes r²SCAN+rVV10's prefactors, which treat the adatom alone, on a held slab, as a quantum harmonic oscillator. The prefactors haven't been checked against measurements, and an error of 0.1 eV in a barrier changes a rate 49-fold at 25 °C and 5.6-fold at 400 °C.", "hopping, in the easiest direction": {"prefactor": "1.9e12, 1.9e12, 1.9e12, 1.9e12 (from vibrations of 1.7, 2.7 and 4.5 THz at the site, and 2.6 and 4.1 THz across the saddle)", "r²SCAN+rVV10": "1.1e8, 7.7e8, 7.2e9, 2.5e10", "PBEsol": "5.2e7, 4.3e8, 4.7e9, 1.8e10", "HSE06": "6.2e8, 3.1e9, 2.0e10, 5.4e10", "fastest_over_slowest": "12, 7.3, 4.1, 3"}}, "routes_in_r²SCAN+rVV10": {"barrier for hopping, in the easiest direction": "Routes of this height span the whole plane. On the corrected potential one of them has 3 moves, of 0.9, 3.1 and 0.8 Å, and advances by (0.9, -4.7) Å."}, "sites_and_saddles_in_r²SCAN+rVV10": {"lowest site": {"nearest_neighbours_A": "1 O at 2.22, 1 O at 2.31, 1 O at 2.67, 1 Al at 2.68, 1 Al at 3.13", "height_over_the_clean_slab's_outermost_atom_A": 1.71, "most_displaced_atom_of_the_slab": "Al, by 0.44 Å", "adatom's_Bader_charge_e": 0.42, "adatom's_Hirshfeld_moment_muB": 0.36, "cell's_moment_muB": 1.0, "highest_filled_and_lowest_empty_level_at_the_sampled_k_points_from_the_vacuum_eV": {"r²SCAN+rVV10": [-4.01, -2.24], "HSE06+D3(BJ)": [-4.17, -2.12]}, "atoms_around_the_adatom_A": "Ga 0.00 0.00 0.00; O 0.06 1.18 -1.88; O -0.82 -1.19 -1.80; O 1.71 -0.81 -1.87; Al -1.51 1.81 -1.28; Al 0.33 -0.27 -3.10; O -2.74 0.76 -1.91; Al -0.57 -2.89 -1.81; Al 3.05 0.23 -1.75; Al -2.36 -0.77 -2.72; Al 1.21 2.31 -2.73; O 2.73 1.88 -1.86; O 1.01 -3.46 -1.86; Al 2.14 -2.36 -2.72"}, "saddle of the hop": {"energy_over_the_lowest_site_eV": 0.251, "nearest_neighbours_A": "1 O at 2.34, 1 O at 2.50, 1 Al at 2.63, 1 O at 3.00, 1 Al at 3.04", "height_over_the_clean_slab's_outermost_atom_A": 1.9, "most_displaced_atom_of_the_slab": "Al, by 0.38 Å", "adatom's_Bader_charge_e": 0.27, "adatom's_Hirshfeld_moment_muB": 0.44, "cell's_moment_muB": 1.0, "highest_filled_and_lowest_empty_level_at_the_sampled_k_points_from_the_vacuum_eV": {"r²SCAN+rVV10": [-4.13, -2.33], "HSE06+D3(BJ)": [-4.3, -2.21]}, "adatom's_rough_share_of_the_motion_along_the_path": 0.97, "atoms_around_the_adatom_A": "Ga 0.00 0.00 0.00; O -0.64 0.95 -2.04; O 1.19 -0.97 -1.97; Al 0.65 2.05 -1.52; O -1.40 -1.66 -2.06; Al -0.29 -0.56 -2.97; O 2.16 1.44 -2.10; Al 1.50 -2.65 -1.95; Al -3.00 -1.10 -1.93; O -3.25 0.56 -2.04; Al 2.40 -0.02 -3.19; Al -2.08 1.51 -3.19"}, "other site 1": {"energy_over_the_lowest_site_eV": 0.013, "nearest_neighbours_A": "1 O at 2.06, 1 O at 2.65, 1 Al at 2.77, 1 O at 2.92, 1 Al at 2.93", "height_over_the_clean_slab's_outermost_atom_A": 1.75, "most_displaced_atom_of_the_slab": "Al, by 0.36 Å", "adatom's_Bader_charge_e": 0.32, "adatom's_Hirshfeld_moment_muB": 0.34, "cell's_moment_muB": 1.0, "highest_filled_and_lowest_empty_level_at_the_sampled_k_points_from_the_vacuum_eV": {"r²SCAN+rVV10": [-4.4, -2.76]}, "atoms_around_the_adatom_A": "Ga 0.00 0.00 0.00; O 0.77 0.09 -1.91; O -1.78 -0.31 -1.93; Al 2.08 1.18 -1.40; O -0.85 2.08 -1.87; Al -1.54 -1.96 -1.54; O 0.03 -2.53 -1.91; Al -0.64 0.63 -3.13; Al 1.16 -1.45 -2.81; O 2.66 -1.85 -1.88; O 1.79 2.78 -1.91; Al -2.43 2.71 -1.81; O 3.60 0.57 -1.89; O -0.23 -0.95 -4.07"}}, "in_the_other_searches": {"rev-vdW-DF2": {"lowest site": {"nearest_neighbours_A": "1 O at 2.28, 1 O at 2.37, 1 O at 2.70, 1 Al at 2.73, 1 Al at 3.20", "size_of_the_adatom's_moment_muB": 0.36}}, "PBEsol": {"lowest site": {"nearest_neighbours_A": "1 O at 2.22, 1 O at 2.34, 1 O at 2.59, 1 Al at 2.78, 1 Al at 3.09", "size_of_the_adatom's_moment_muB": 0.31}, "saddle of the easiest hop": {"nearest_neighbours_A": "1 O at 2.29, 1 O at 2.60, 1 Al at 2.65, 1 O at 2.92, 1 Al at 3.04", "size_of_the_adatom's_moment_muB": 0.43}}}, "clean_surface": {"band_edges_on_a_Γ_centred_3x3_mesh_from_the_vacuum_eV": {"r²SCAN+rVV10": [-6.64, -1.28], "HSE06+D3(BJ)": [-7.36, -1.19]}, "the_same_at_the_k_points_of_the_adatom's_runs,_which_can_miss_the_edges": {"r²SCAN+rVV10": [-6.65, -1.28], "HSE06+D3(BJ)": [-7.36, -1.19]}}, "free_atom": {"moment_muB": {"r²SCAN+rVV10": 1.0, "rev-vdW-DF2": 1.0, "PBEsol": 1.0, "HSE06+D3(BJ)": 1.0}}, "notes_on_the_results": {"doubts": ["For the saddle of the hop, the program warned in HSE06+D3(BJ) that D3's coefficients switch near this geometry, which affects the adsorption energy."]}, "run_times": ["r²SCAN+rVV10 relaxation of a clean slab (140 atoms): 122 s on 16 vCPUs (AMD EPYC).", "search for sites and paths on the learned potential PET-MAD-S v1.6.0 (141 atoms): 220 s on 16 vCPUs (AMD EPYC).", "r²SCAN+rVV10 single points that steer the search in the DFT code, 24 runs (141 atoms): 11 to 21 s each on one H100.", "search for sites and paths on the learned potential PET-MAD-S v1.6.0, corrected to the DFT points so far, 14 runs (141 atoms): 195 to 18,062 s each on 16 vCPUs (AMD EPYC, Intel Xeon).", "r²SCAN+rVV10 points that settle a minimum, and its search for lower states, in the DFT code, 4 runs (141 atoms): 40 to 93 s each on one H100.", "r²SCAN+rVV10 points that settle a saddle, and its search for lower states, in the DFT code, 5 runs (141 atoms): 59 to 136 s each on one H100.", "r²SCAN+rVV10 single point of a clean slab, with the search for lower states, in the DFT code (140 atoms): 86 s on 16 vCPUs (AMD EPYC).", "r²SCAN+rVV10 states of a free atom in the DFT code (1 atoms): 394 s on 8 vCPUs (Intel Xeon).", "r²SCAN+rVV10 single point of a clean slab, for its band edges, in the DFT code (140 atoms): 7 s on one H200.", "r²SCAN+rVV10 single points for the adatom's vibrations in the DFT code, 2 runs (141 atoms): 27 to 30 s each on one H100.", "rev-vdW-DF2 relaxation of a clean slab, 2 runs (140 atoms): 38 to 156 s each on 16 vCPUs (AMD EPYC).", "rev-vdW-DF2 single point of a clean slab, with the search for lower states, in the DFT code (140 atoms): 111 s on 16 vCPUs (AMD EPYC).", "rev-vdW-DF2 states of a free atom in the DFT code (1 atoms): 200 s on 8 vCPUs (AMD EPYC).", "rev-vdW-DF2 points that settle a minimum, and its search for lower states, in the DFT code, 4 runs (141 atoms): 61 to 144 s each on one H100.", "rev-vdW-DF2 points that settle a saddle, and its search for lower states, in the DFT code, 4 runs (141 atoms): 70 to 131 s each on one H100.", "search for sites and paths on the learned potential PET-OMat-S v1.0.0, corrected to the DFT points so far, 5 runs (141 atoms): 296 to 806 s each on 16 vCPUs (AMD EPYC, Intel Xeon).", "rev-vdW-DF2 single points that steer the search in the DFT code, 13 runs (141 atoms): 11 to 18 s each on one H100.", "PBEsol relaxation of a clean slab, 2 runs (140 atoms): 20 to 128 s each on 16 vCPUs (AMD EPYC).", "PBEsol single point of a clean slab, with the search for lower states, in the DFT code (140 atoms): 84 s on 16 vCPUs (AMD EPYC).", "PBEsol states of a free atom in the DFT code (1 atoms): 43 s on 8 vCPUs (AMD EPYC).", "PBEsol points that settle a minimum, and its search for lower states, in the DFT code, 6 runs (141 atoms): 52 to 115 s each on one H100.", "PBEsol points that settle a saddle, and its search for lower states, in the DFT code, 13 runs (141 atoms): 41 to 149 s each on one H100.", "PBEsol single points that steer the search in the DFT code, 9 runs (141 atoms): 10 to 19 s each on one H100.", "HSE06+D3(BJ) single point of a clean slab, with the search for lower states, in the DFT code (140 atoms): 36 s on one H200.", "HSE06+D3(BJ) states of a free atom in the DFT code (1 atoms): 113 s on 8 vCPUs (AMD EPYC).", "HSE06+D3(BJ) single point of a clean slab, for its band edges, in the DFT code (140 atoms): 9 s on one H200.", "HSE06+D3(BJ) single points, with the search for lower states, in the DFT code (141 atoms): 76 s on one H100."]}